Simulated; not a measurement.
{"material": "Fm-3m LaSb(100) on R32 Ni₃Se₂(10-11)", "family": "joints between two conductors", "design": {"substrate": "Ni3Se2", "film": "LaSb", "fit": 1}, "method": "One abrupt interface between two stoichiometric slabs in vacuum, at 0 K, with the film strained to the substrate. Indices are on the axes of each space group's standard setting. Each crystal was relaxed beforehand in r²SCAN+rVV10 in VASP. The learned potential PET-MAD ranked its faces and endings, and with D3 chose the arrangement, and but for magnetic metals and some other magnets set the film's thinning and inner displacements and each slab's far face, which DFT holds as they are. r²SCAN+rVV10 in our DFT code (PAW, 480 eV, dipole correction) relaxed up to 6 Å on each side of the interface, and the same atoms of each slab alone, for up to three pairs of endings. The values are those of the pair with the highest work of separation less the cost of its two cuts, which is the potential's less what the bare slabs gain in DFT.", "check_against_measurements": {"summary": "The works were compared with published values for 30 pairs. The 6 pairs of solid elements, whose values rest on estimated surface energies, were 0.27 J/m² off (root mean square), but the 24 of a metal on a carbide, nitride or boride, mostly measured as liquid drops and then raised by 28% (the median by which the solid metals' calculated surface energies exceed their liquids' measured surface tensions), were 1.3 J/m² too high on average, and their differences hardly beat predicting none (1.15 against 1.26 J/m²). The work functions of 41 faces, nearly all of elements, were 0.31 eV off, and 0.11 eV too low on average. Works between other compounds, and the distance, are unchecked. About a fifth of the library was added after this comparison: most of its magnets, ordered alloys and semimetals, every crystal of over 24 atoms, and those with Pr, Nd or a noble gas.", "properties": {"work of separation": {"bar": "missed, with an error in a change of 1.18 J/m², against a bar of 0.45 and 1.44 for predicting no change", "least_change_taken_as_resolved": "1.45 J/m²"}, "contact potential": {"bar": "missed, with an error in a change of 0.41 eV, against a bar of 0.30 and 0.82 for predicting no change", "least_change_taken_as_resolved": "0.45 eV"}}}, "warnings": ["Nothing tests how far the two crystals would react in time, or whether this interface could be grown. Other faces, endings or oxygen contents can give very different values."], "caution": "Some of these results are doubtful; see the notes after them.", "substrate": {"formula": "Ni3Se2", "space_group": "R32", "lattice_lengths_A": [5.96, 5.96, 7.173], "face": "(10-11)", "cells_in_the_ending": 1, "outer_planes_before_relaxing": "NiSe, Ni at 1.1 Å, NiSe at 2.1 Å", "on_the_relaxed_bare_face": "each element's outermost atom lies at a depth of 0.0 Å for Se and 0.3 Å for Ni", "bare_work_function_eV": 4.63}, "film": {"formula": "LaSb", "space_group": "Fm-3m", "lattice_lengths_A": [6.539, 6.539, 6.539], "face": "(100)", "cells_in_the_ending": 1, "outer_planes_before_relaxing": "LaSb, LaSb at 3.3 Å", "on_the_relaxed_bare_face": "each element's outermost atom lies at a depth of 0.0 Å for Sb and 0.1 Å for La", "note": "The lattice lengths are the unstrained crystal's, and the bare levels the strained film's.", "bare_work_function_eV": 3.93}, "fit": "4 cells of LaSb(100) on 5 of Ni₃Se₂(10-11), with [01-1] along [11-2-3], in 87.8 Å² and 107 atoms; the film is strained by +1.9% and +0.7% in the plane and −0.1% along its normal", "values": {"work_of_separation_J_per_m2": 1.03, "shortest_distance_across_A": 2.64, "contact_potential_eV": -0.7}, "standard_errors": {"contact_potential_eV": 0.11}, "definitions": {"work_of_separation_J_per_m2": "The energy to part the interface into two relaxed slabs, with the film still strained.", "shortest_distance_across_A": "The shortest distance between an atom of the substrate and one of the film.", "contact_potential_eV": "The film's work function less the substrate's, on the bare faces that join.", "standard_errors": "Rough allowances for tied endings, a field in a slab, charge in r²SCAN's bands or a semimetal's gap on the k-mesh. They aren't statistical, and leave out the method's own error."}, "search": ["the learned potential PET-MAD, with D3's dispersion, relaxed 32 placings, and has a work of separation of 1.21 J/m² for this one", "Ni₃Se₂ ends, before relaxing and in one cell of its face, in NiSe, Ni at 1.1 Å, NiSe at 2.1 Å", "LaSb ends, before relaxing and in one cell of its face, in LaSb, LaSb at 3.3 Å"], "other_endings": [], "bonding": "shortest distance across 2.64 Å (Sb–Ni, the film's atom first); contacts within 1.17 times their covalent radii and 0.7 Å of both atoms' shortest: Sb–Ni 4.6 per nm² at 2.64–2.71 Å, La–Ni 5.7 per nm² at 2.70–3.32 Å, La–Se 5.7 per nm² at 2.89–3.31 Å, Sb–Se 2.3 per nm² at 2.96–3.01 Å", "structure": {"cell_A": [[4.093, 8.379, 0.0], [-8.428, 4.19, 0.0], [0.0, 0.0, 36.0]], "symbols": "Se Ni Ni Ni Se Se Ni Ni Ni Se Se Ni Ni Ni Se Se Ni Ni Ni Se Se Ni Ni Ni Se Se Ni Ni Ni Se Se Ni Ni Ni Se Se Ni Ni Ni Se Se Ni Ni Ni Se Se Ni Ni Ni Se Se Ni Ni Ni Se Se Ni Ni Ni Se Se Ni Ni Ni Se Se Ni Ni Ni Se Se Ni Ni Ni Se La Sb La Sb La Sb La Sb La Sb La Sb La Sb La Sb La Sb La Sb La Sb La Sb La Sb La Sb La Sb La Sb", "substrate_atoms": 75, "positions_from_the_learned_potential_A": [[-3.29, 5.05, 6.57], [-0.04, 7.13, 6.88], [-1.19, 5.08, 7.71], [-3.31, 8.35, 8.81], [-1.25, 7.19, 8.83], [-3.22, 5.23, 10.86], [-0.14, 7.29, 10.88], [-1.15, 5.18, 11.93], [-3.29, 8.33, 12.94], [-1.2, 7.25, 13.02], [-3.17, 5.25, 15.07], [-0.08, 7.33, 15.09], [-1.03, 5.22, 16.14], [-3.14, 4.25, 17.26], [-1.1, 7.29, 17.21], [-3.33, 9.24, 6.57], [-4.18, 2.94, 6.88], [-1.23, 9.27, 7.71], [-7.45, 4.16, 8.81], [-5.4, 3.0, 8.83], [-3.27, 9.42, 10.86], [-4.28, 3.1, 10.88], [-1.19, 9.37, 11.93], [-7.44, 4.14, 12.98], [-5.34, 3.08, 13.01], [-3.27, 9.47, 14.95], [-4.23, 3.16, 15.08], [-1.17, 9.43, 16.04], [-3.13, 8.28, 16.92], [-5.3, 3.08, 17.15], [-7.48, 5.05, 6.57], [-4.23, 7.13, 6.88], [-5.38, 5.08, 7.71], [0.93, 4.16, 8.81], [-5.44, 7.19, 8.83], [-7.41, 5.23, 10.86], [-4.33, 7.29, 10.88], [-5.34, 5.18, 11.93], [0.95, 4.15, 12.97], [-5.42, 7.24, 12.98], [-7.39, 5.17, 15.12], [-4.32, 7.26, 14.98], [-5.32, 5.18, 16.2], [-7.53, 3.95, 17.3], [-5.15, 7.23, 17.21], [0.9, 5.05, 6.57], [-4.28, 11.32, 6.88], [-5.42, 9.27, 7.71], [0.88, 8.35, 8.81], [2.93, 7.19, 8.83], [0.97, 5.23, 10.86], [-4.38, 11.48, 10.88], [-5.38, 9.37, 11.93], [0.9, 8.34, 12.96], [2.96, 7.26, 12.99], [1.04, 5.19, 15.08], [-4.43, 11.48, 15.08], [-5.34, 9.34, 16.18], [1.09, 3.91, 17.29], [2.8, 7.3, 17.15], [0.86, 9.24, 6.57], [0.01, 2.94, 6.88], [-1.14, 0.89, 7.71], [-3.26, 4.16, 8.81], [-1.21, 3.0, 8.83], [0.92, 9.42, 10.86], [-0.09, 3.1, 10.88], [-1.1, 0.99, 11.93], [-3.23, 4.15, 12.97], [-1.15, 3.07, 13.0], [0.95, 9.46, 15.03], [-0.01, 3.08, 15.05], [-1.09, 0.99, 16.15], [0.84, 8.58, 17.31], [-1.12, 3.11, 17.07], [-4.39, 11.51, 29.27], [0.91, 6.27, 29.43], [0.91, 6.27, 26.17], [-4.39, 11.51, 26.13], [-4.4, 11.52, 22.91], [0.9, 6.29, 22.86], [0.83, 6.3, 19.49], [-4.2, 11.55, 19.71], [-6.43, 7.32, 29.27], [-1.14, 2.08, 29.43], [-1.13, 2.08, 26.17], [-6.44, 7.32, 26.13], [-6.43, 7.36, 22.92], [-1.14, 2.09, 22.94], [-1.17, 2.0, 19.71], [-6.62, 7.47, 19.77], [-0.17, 9.42, 29.27], [-3.31, 8.37, 29.43], [-3.3, 8.37, 26.17], [-0.18, 9.42, 26.13], [-0.16, 9.41, 22.87], [-3.31, 8.38, 22.89], [-3.26, 8.38, 19.61], [-0.07, 9.4, 19.7], [-2.22, 5.23, 29.27], [-5.35, 4.18, 29.43], [-5.35, 4.18, 26.17], [-2.23, 5.23, 26.13], [-2.21, 5.22, 22.86], [-5.36, 4.2, 22.96], [-5.33, 4.32, 19.77], [-2.33, 5.16, 19.65]], "relaxed_positions_A": [[-3.29, 5.05, 6.57], [-0.04, 7.13, 6.88], [-1.19, 5.08, 7.71], [-3.31, 8.35, 8.81], [-1.25, 7.19, 8.83], [-3.22, 5.23, 10.86], [-0.14, 7.29, 10.88], [-1.15, 5.18, 11.93], [-3.29, 8.33, 12.93], [-1.2, 7.26, 13.01], [-3.17, 5.25, 15.05], [-0.07, 7.34, 15.09], [-1.04, 5.25, 16.11], [-3.13, 4.3, 17.26], [-1.1, 7.29, 17.2], [-3.33, 9.24, 6.57], [-4.18, 2.94, 6.88], [-1.23, 9.27, 7.71], [-7.45, 4.16, 8.81], [-5.4, 3.0, 8.83], [-3.27, 9.42, 10.86], [-4.28, 3.1, 10.88], [-1.19, 9.37, 11.93], [-7.44, 4.15, 12.98], [-5.34, 3.08, 13.0], [-3.26, 9.48, 14.95], [-4.22, 3.17, 15.06], [-1.17, 9.44, 16.04], [-3.12, 8.3, 16.95], [-5.28, 3.1, 17.14], [-7.48, 5.05, 6.57], [-4.23, 7.13, 6.88], [-5.38, 5.08, 7.71], [0.93, 4.16, 8.81], [-5.44, 7.19, 8.83], [-7.41, 5.23, 10.86], [-4.33, 7.29, 10.88], [-5.34, 5.18, 11.93], [0.95, 4.16, 12.96], [-5.42, 7.25, 12.97], [-7.37, 5.19, 15.09], [-4.3, 7.28, 14.98], [-5.31, 5.19, 16.19], [-7.53, 3.89, 17.33], [-5.14, 7.24, 17.18], [0.9, 5.05, 6.57], [-4.28, 11.32, 6.88], [-5.42, 9.27, 7.71], [0.88, 8.35, 8.81], [2.93, 7.19, 8.83], [0.97, 5.23, 10.86], [-4.38, 11.48, 10.88], [-5.38, 9.37, 11.93], [0.89, 8.35, 12.96], [2.96, 7.27, 12.99], [1.05, 5.19, 15.09], [-4.39, 11.5, 15.09], [-5.31, 9.36, 16.17], [1.11, 3.91, 17.33], [2.82, 7.31, 17.14], [0.86, 9.24, 6.57], [0.01, 2.94, 6.88], [-1.14, 0.89, 7.71], [-3.26, 4.16, 8.81], [-1.21, 3.0, 8.83], [0.92, 9.42, 10.86], [-0.09, 3.1, 10.88], [-1.1, 0.99, 11.93], [-3.23, 4.15, 12.96], [-1.15, 3.07, 13.0], [0.96, 9.46, 15.04], [0.0, 3.1, 15.05], [-1.05, 1.03, 16.16], [0.86, 8.57, 17.29], [-1.1, 3.15, 17.06], [-4.4, 11.53, 29.31], [0.9, 6.29, 29.48], [0.9, 6.29, 26.21], [-4.4, 11.53, 26.17], [-4.4, 11.53, 22.95], [0.9, 6.3, 22.9], [0.83, 6.31, 19.54], [-4.21, 11.56, 19.75], [-6.44, 7.34, 29.31], [-1.15, 2.1, 29.48], [-1.14, 2.1, 26.21], [-6.45, 7.34, 26.17], [-6.45, 7.36, 22.96], [-1.14, 2.1, 22.98], [-1.13, 2.03, 19.73], [-6.59, 7.49, 19.8], [-0.18, 9.44, 29.31], [-3.32, 8.39, 29.48], [-3.31, 8.39, 26.21], [-0.19, 9.44, 26.17], [-0.17, 9.42, 22.91], [-3.31, 8.39, 22.92], [-3.25, 8.4, 19.64], [-0.05, 9.42, 19.7], [-2.23, 5.25, 29.31], [-5.36, 4.2, 29.48], [-5.36, 4.2, 26.21], [-2.24, 5.25, 26.17], [-2.23, 5.24, 22.91], [-5.37, 4.2, 22.98], [-5.32, 4.34, 19.76], [-2.32, 5.18, 19.68]], "largest_force_eV_per_A": 0.017}, "notes_on_the_results": {"warnings": ["LaSb has few states at its Fermi level, which its faces, strain or doping can therefore move, and it's calculated without spin–orbit coupling. On this k-mesh its slab shows a gap of 0.22 eV, within which that level is unsure, and the standard errors allow half of it."]}, "run_times": ["structure search with the learned potential PET-MAD and D3 (107 atoms): 128 s on 16 vCPUs (AMD EPYC).", "r²SCAN+rVV10 relaxation of a slab in our DFT code, 3 runs (32 to 107 atoms): 23 to 207 s each on 16 vCPUs (AMD EPYC).", "r²SCAN+rVV10 single point of a slab in our DFT code (107 atoms): 257 s on 60 vCPUs (AMD EPYC).", "r²SCAN+rVV10 single point of a slab in our DFT code, 2 runs (32 to 75 atoms): 44 to 346 s each on 16 vCPUs (AMD EPYC)."]}